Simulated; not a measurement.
{"formula": "NaNd2OsO6", "space_group": "P2_1/c", "property": "band gap", "method": {"name": "HSE06, without phonons or spin–orbit coupling", "program": "our DFT code", "known_error": "In our one test on a magnet of a 4d or 5d metal HSE06's gap was about 2 eV wider than the measured one, and in 44 magnetic insulators of 3d metals it missed by 0.7 eV on average."}, "notes": ["Real 4f levels can lie within the gap, and absorb light below it.", "Excitations within a partly filled d shell can absorb light far below this gap.", "Spin–orbit coupling, which is left out, may change this gap.", "Coordinates of k are in the reciprocal axes of the conventional cell.", "The remaining notes are on the crystal's structure and ground state.", "Nd is calculated as trivalent, with its 4f electrons held in the core, so their moment and levels are left out. Its PAW file is pslibrary's, regenerated with an added f projector that was set by agreement with VASP.", "The ground state's values with spin–orbit coupling are our DFT code's without it, plus the changes that VASP finds in r²SCAN, since our DFT code can't add it with our PAW files that hold 4f electrons in the core.", "The magnetic orders were compared without spin–orbit coupling, which is strong on Os, and can change which is lowest.", "r²SCAN can choose the wrong magnetic order, or give one to a crystal that really has none."], "caution": "The crystal's structure or ground state is in some doubt; see the notes after the results.", "structure": {"cell": {"a": 5.52, "b": 5.935, "c": 9.6, "beta": 124.08}, "sites": [["Na", "2a", 0, 0, 0], ["Nd", "4e", 0.2259, 0.0716, 0.7471], ["Os", "2d", 0.5, 0, 0.5], ["O", "4e", 0.1564, 0.1742, 0.4486], ["O", "4e", 0.2678, 0.7189, 0.433], ["O", "4e", 0.3864, 0.0481, 0.2684]], "relaxed_in": "r²SCAN", "starting_structure": "a measured one from the Crystallography Open Database"}, "values": {"band_gap_eV": 2.68, "gap_type": "indirect", "valence_top_at": "zone-boundary point k = (0.5, 0.5, 0)", "conduction_bottom_at": "zone-boundary point k = (0.5, 0, 0)", "least_direct_gap_eV": 2.76, "least_direct_gap_at": "zone-boundary point k = (0, 0, 0.5)", "band_gap_with_spin_orbit_eV": null}, "ground_state": {"method": "r²SCAN", "program": "our DFT code", "energy_above_hull_meV_per_atom": 0, "band_gap_eV": 1.45, "band_gap_with_spin_orbit_eV": 1.33, "magnetic_order_without_4f_moments": "antiferromagnetic"}, "notes_on_the_results": {"notes": ["HSE06 with spin–orbit coupling isn't set up here for magnets. The change that the coupling makes in VASP's r²SCAN would leave a gap of 2.56 eV, but what it does to this partly filled shell there needn't hold in HSE06.", "The remaining notes are on the crystal's structure and ground state.", "The ground state's band edges weren't searched for again with spin–orbit coupling, so its gap with that may be too wide."]}, "run_times": {"this_property": ["Our DFT code, HSE06 single point with band energies (20 atoms, 36 k-points, bands at 7 k-points, spin-polarised): 8.6 min on 16 vCPUs (AMD EPYC)."]}}